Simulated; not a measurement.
{"formula": "Yb2Pt2Pb", "space_group": "P4/mbm", "property": "Bader charges", "method": {"name": "r²SCAN, with Bader's analysis of the density", "program": "our DFT code", "known_error": "In our tests on over 100 crystals, our DFT code's and VASP's mean charges of an element differed by 0.01 e in the median, and by about 0.3 e at most, in perchlorates, where our DFT code's match a calculation with all the electrons."}, "notes": ["A Bader charge is not an oxidation state: in a salt it's usually smaller, and in an alloy it also counts how the atoms share the space.", "Our own script averages the atoms' charges, and gives any maximum of the density on a bond between two like atoms of a non-metal or metalloid to those atoms.", "Electrons between the atoms, as in an electride, count as an atom's unless the density has a maximum there.", "The values leave out spin–orbit coupling.", "The remaining notes are on the crystal's structure and ground state.", "r²SCAN binds trivalent Yb too weakly, by about 0.6 eV for each Yb atom beyond its usual error, and divalent YbCl₂ by 0.4, in our tests against measurement. It also puts Yb's filled 4f levels too high, which narrows the gap of a compound of divalent Yb or closes it."], "caution": "The crystal's structure or ground state is in some doubt; see the notes after the results.", "structure": {"cell": {"a": 7.698, "c": 3.738}, "sites": [["Yb", "4g", 0.1692, 0.6692, 0], ["Pt", "4h", 0.3713, 0.8713, 0.5], ["Pb", "2b", 0, 0, 0.5]], "relaxed_in": "r²SCAN", "starting_structure": "a calculated one from the Materials Project"}, "values": {"mean_charges_e": {"Yb": 1.46, "Pt": -1.36, "Pb": -0.2}, "mean_basin_volumes_Å3": {"Yb": 15.3, "Pt": 26.1, "Pb": 28.1}}, "ground_state": {"method": "r²SCAN", "program": "our DFT code", "energy_above_hull_meV_per_atom": 13, "magnetic_order": "none", "kind_of_order_is_decided_in_this_method": false}, "notes_on_the_results": {"notes": ["The remaining notes are on the crystal's structure and ground state.", "The crystal's relaxation began in space group P4_2/mnm with 20 atoms in the primitive cell, and ended within 0.03 Å of the higher symmetry of space group P4/mbm.", "The magnetic order is undecided, since the lowest states are too close to rank with confidence.", "Spin–orbit coupling takes the ground state's density of states at the Fermi level from 1.08 to 2.00 per eV per atom. So large a change may come from a sharp peak, and is then unreliable."]}, "run_times": {"this_property": ["Our DFT code, r²SCAN single point with Bader charges (20 atoms, 200 k-points): 64 s on 16 vCPUs (Intel Xeon)."]}}